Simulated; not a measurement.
{"property": "adsorption energy", "adsorbate": "MoCl5", "adsorbate_name": "molybdenum pentachloride", "adsorbate_formula": "Cl5Mo", "surface": "bare TiN(100)", "series": ["Adsorption of compounds of Mo on bare TiN(100), changing the ligands", "Adsorption of the compounds MCl5 on bare TiN(100), changing the central atom M", "Adsorption of MoCl5 on the bare (100) faces of cubic nitrides and carbides, changing the compound", "Adsorption of MoCl5 on the metals, nitrides and oxides that meet in selective deposition, changing the surface"], "definition": "The energy of the slab with one adsorbate, less those of the relaxed clean slab and the free adsorbate, so that a negative one means binding. It has no zero-point, thermal or spin–orbit term.", "method": "Plane-wave PAW DFT, with a dipole correction and Gaussian smearing of 0.2 eV, extrapolated to none. r²SCAN+rVV10 relaxed the slabs at a cutoff of 570 eV with a shifted 2×2 mesh, and their energies are single points with a Γ-centred 3×3 mesh. rev-vdW-DF2 and vdW-DF2 each relaxed the lowest structure and its references again, with no search of its own (so a looser form may be lower in it) and with the slab scaled to its own lattice, at 510 eV (570 for vdW-DF2). The free adsorbate is in a box, at Γ with 0.01 eV of smearing. The DFT code's cutoffs are the middle of a smooth edge, and its single points have its search for lower electronic states. Its runs with the adsorbate are spin-polarised, with a free moment.", "slab": "The slab was cut from the bulk crystal, with 4 atomic layers. The lowest 2 are held at the bulk's places. Its cell has 52 Ti and 52 N, and one adsorbate on one side, which is 0.86 per nm².", "search": "The learned potential PET-MAD with D3 and another learned potential proposed poses from 208 starts and 48 further moves. DFT took a few steps in 6 trials, and went on to relax 1. The search was for the whole molecule, and didn't look for its reactions, whose products may lie much lower. Starts were put in contact, so a barrier may lie between the gas and a structure here.", "known_errors": "Against 5 measured energies of small molecules on RuO₂, IrO₂ and TiN, r²SCAN+rVV10 failed our check. It missed them by 0.47 eV on average (41% of their mean), mostly binding too strongly. The other methods' errors in the energies were 31% in rev-vdW-DF2, 17% in vdW-DF2 and 36% in RPBE. None of those adsorbates had Cl or Mo. Against the RPA on its own structures, on Cu, Ru, Mo and TiN, r²SCAN+rVV10 bound molecules more strongly by 0.42 eV on average (44%, in 38 cases), and atoms and radicals by 0.45 eV (12%, in 17). rev-vdW-DF2 did so by 21% and 13%. In 70 random cases, two searches that were at least as thorough as this one differed by over 0.05 eV in five (by up to 1.2 eV, or about 50%), and in a sixth only one of them found a minimum with the molecule whole. So a lower structure is missed in a few per cent or more. In 25 cases, 1.3 to 2 times the area moved the energy by 0.02 eV on average (1%), and 0.19 at most. On ten metallic faces two more held layers moved CO's and O's energies by 0.06 eV on average (2%), and by 0.13 at most. ", "adsorption_energy_eV": {"r²SCAN+rVV10": -6.57, "rev-vdW-DF2": -5.74, "vdW-DF2": -5.15}, "agreement": "The 3 functionals agree on the sign. They span 1.42 eV, or 22% of r²SCAN+rVV10's value.", "log10_of_the_desorption_rate_per_s": {"about": "Only an estimate, which takes the binding energy for the barrier. Its prefactor of 1e16 per second is assumed, and could be off by two or three powers of ten. Each 0.1 eV of error in the energy is about another, and r²SCAN+rVV10 mostly binds too strongly, so the true rate is probably higher, and may lie outside the range. A reaction may come first.", "150 °C": {"r²SCAN+rVV10": -62, "range_over_the_functionals": [-62, -45]}, "300 °C": {"r²SCAN+rVV10": -42, "range_over_the_functionals": [-42, -29]}}, "in_r²SCAN+rVV10": {"geometry": {"about": "A bond here is a distance within 0.4 Å of the sum of two covalent radii, or 0.3 Å with H.", "binding": "4 of its Cl are each bonded to 1 Ti of the surface; its Mo is bonded to 1 N of the surface.", "bonds_to_the_surface": {"adsorbate Cl (which had bonds to 1 Mo) to surface Ti (which had 5 N among its neighbours)": {"ang": [2.43, 2.43, 2.43, 2.43], "bond_index_ICOBI": [0.46, 0.46, 0.46, 0.46]}, "adsorbate Mo (which had bonds to 5 Cl) to surface N (which had bonds to 5 Ti)": {"ang": [2.24], "bond_index_ICOBI": [0.4]}}, "height_of_its_lowest_Mo_over_the_outermost_N_and_Ti_ang": 2.37, "its_most_changed_bonds_free_and_adsorbed_ang": {"Mo–Cl": [[2.222, 2.446], [2.235, 2.446], [2.306, 2.446], [2.307, 2.446]]}, "largest_move_in_the_slab_but_for_H_ang": {"Ti": 0.18}, "shortest_distance_to_its_periodic_images_ang": 6.06}, "parts_of_the_energy_eV": {"straining_the_slab": 1.16, "straining_the_adsorbate": 2.03, "between_its_periodic_images_without_the_slab": 0.0, "joining_the_two_in_those_shapes": -9.76}, "rVV10's_term_within_the_whole_eV": -0.75, "bader_charges_e": {"net_on_the_adsorbate's_atoms": -1.43, "at_its_closest_bonds_before_and_after": {"adsorbate Cl (which had bonds to 1 Mo)": [-0.46, -0.63], "surface Ti (which had 5 N among its neighbours)": [1.84, 1.9], "adsorbate Mo (which had bonds to 5 Cl)": [2.08, 1.63], "surface N (which had bonds to 5 Ti)": [-1.78, -1.82]}}, "dipole_of_the_free_adsorbate_debye": 0.6, "work_function_clean_and_covered_eV": [2.78, 5.15], "d_band_centre_of_the_clean_site_from_the_fermi_level_eV": {"Ti": 0.83}, "moments_muB": {"free_adsorbate": 1.0, "clean_slab": 0.0, "slab_with_the_adsorbate": 1.17, "of_which_on_the_adsorbate_by_hirshfeld": 2.07, "largest_on_an_atom_of_the_slab": {"Ti": -0.16}}, "vibrations": {"about": "Harmonic and unscaled. The slab is fixed but for atoms bonded to the adsorbate (unless 6.5 or more times as heavy as their partner), so some modes are partly the slab's. The zero-point change is with all of it fixed. The adsorbed list has only modes with over 12% of their kinetic energy on the adsorbate, so it may lack the Mo–N stretching against the surface, in which mostly the slab's lighter atom moves. Modes against the surface are rough, and those under 100 cm⁻¹ aren't listed.", "free_per_cm": [442, 415, 394, 383, 321, 184, 177, 175, 147, 123], "adsorbed_per_cm": [359, 324, 324, 313, 307, 270, 269, 269, 255, 254, 207, 198, 198, 191, 182, 144, 144, 136, 110, 110], "change_of_zero_point_energy_on_adsorption_eV": 0.04}, "structure": {"about": "In Å, from the slab's nearest atom, with z along the outward normal.", "cell_ang": [[10.77, 0.0, 0.0], [0.0, 10.77, 0.0], [0.0, 0.0, 27.0]], "adsorbate": ["Mo 0.00 0.00 2.24", "Cl 0.00 0.00 4.58", "Cl 0.48 -2.40 2.37", "Cl -0.48 2.39 2.37", "Cl 2.40 0.48 2.37", "Cl -2.39 -0.48 2.37"], "nearest_atoms_of_the_slab": ["N 0.00 0.00 0.00", "Ti 0.42 -2.12 -0.04", "Ti 2.12 0.42 -0.04", "Ti -0.42 2.12 -0.04", "Ti -2.12 -0.42 -0.04", "N 0.83 -4.17 -0.13", "N 4.17 0.83 -0.13", "N -0.83 4.17 -0.13", "N -4.17 -0.83 -0.13", "N 1.67 2.50 -0.12", "N -2.50 1.67 -0.12", "N -1.67 -2.50 -0.12", "N 2.50 -1.67 -0.12", "Ti 2.91 -3.73 -0.21", "Ti 1.25 4.56 -0.22", "Ti 4.56 -1.25 -0.22", "Ti -3.73 -2.91 -0.21", "Ti 3.73 2.91 -0.21", "Ti -4.56 1.25 -0.22", "Ti -1.25 -4.56 -0.22", "Ti -2.91 3.73 -0.21"]}}, "as_the_other_functionals_relaxed_it": {"rev-vdW-DF2": {"lattice_longer_by_percent": 0.1, "bond_from_its_Cl_to_Ti_ang": 2.41}, "vdW-DF2": {"lattice_longer_by_percent": 2.5, "bond_from_its_Cl_to_Ti_ang": 2.48}}, "orbital_levels_from_the_vacuum_eV": {"about": "An empty level within 1.2 eV of the vacuum is left out.", "r²SCAN+rVV10": {"free_adsorbate": {"highest_filled": -6.44, "lowest_empty": -5.95}}}, "runs_below": "They are those on the slab with its adsorbate, and any that ran out of memory. The references' had like inputs, and are left out with their warnings. The first steps were stopped after six on purpose, which the DFT code can call a failure.", "run_times": ["relaxations with a learned potential, and not DFT (110 atoms): 20 s on one shared H100.", "search for poses with the learned potential PET-MAD-S 1.6.0 and D3 (110 atoms): 687 s on 16 vCPUs (AMD EPYC).", "run in the DFT code that needed more memory, 5 runs: 149 to 362 s each on 8 vCPUs (AMD EPYC).", "r²SCAN+rVV10 first steps from several poses in the DFT code, 2 runs (110 atoms): 375 to 754 s each on 16 vCPUs (AMD EPYC).", "r²SCAN+rVV10 forces at displaced structures, for vibrations, in the DFT code (110 atoms): 4,077 s on 16 vCPUs (AMD EPYC).", "run in the DFT code that needed more memory: 486 s on 16 vCPUs (AMD EPYC).", "r²SCAN+rVV10 single point (110 atoms): 500 s on 32 vCPUs (AMD EPYC).", "rev-vdW-DF2 relaxation (110 atoms): 195 s on 8 vCPUs (AMD EPYC).", "rev-vdW-DF2 single point (110 atoms): 256 s on 16 vCPUs (AMD EPYC).", "vdW-DF2 relaxation (110 atoms): 172 s on 16 vCPUs (AMD EPYC).", "vdW-DF2 single point (110 atoms): 187 s on 32 vCPUs (AMD EPYC)."]}